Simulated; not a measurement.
{"formula": "Sr2GdCu2GaO7", "space_group": "Ima2", "property": "effective masses", "method": {"name": "r²SCAN without spin–orbit coupling or phonons, as the bare bands' conductivity masses, averaged over each edge's carriers at 300 K", "program": "The DFT code and BoltzTraP2 26.3.1", "known_error": "We have no test on magnets, whose masses depend strongly on the functional."}, "notes": ["A carrier's mass is the harmonic mean over directions.", "The distance to the next band is the least at one k-point, among the states within 0.1 eV of the edge.", "Spin–orbit coupling on its heavy atoms can change the masses markedly.", "The moments are held in their order, which a real crystal may have lost at 300 K. Another order, even of nearly the same energy, can halve or double a heavy mass.", "Values are capped at 50 mₑ. A heavier mass is only rough, and the interpolation's noise can make it far too light.", "Coordinates of k are in the reciprocal axes of the conventional cell.", "The remaining notes are on the crystal's structure and ground state.", "r²SCAN can choose the wrong magnetic order, or give one to a crystal that really has none."], "caution": "Some of these results are doubtful; see the notes after them.", "structure": {"cell": {"a": 22.939, "b": 5.489, "c": 5.39}, "sites": [["Sr", "8c", 0.1514, 0.0159, 0], ["Gd", "4a", 0, 0, -0.0029], ["Cu", "8c", 0.0727, 0.5008, -0.0031], ["Ga", "4b", 0.25, 0.57, 0.0386], ["O", "4b", 0.25, 0.6194, 0.3872], ["O", "8c", 0.0635, 0.2477, 0.7489], ["O", "8c", 0.066, 0.7511, 0.2455], ["O", "8c", 0.1764, 0.0432, 0.4747]], "relaxed_in": "r²SCAN", "starting_structure": "a calculated one from the Open Quantum Materials Database"}, "values": {"electron_mass_mₑ": 1.0, "electron_masses_by_direction_mₑ": {"along c": 0.69, "along b": 0.69, "along a": 44}, "electron_density_of_states_mass_mₑ": 2.1, "effective_density_of_conduction_states_at_300_K_per_cm3": 7.4e+19, "conduction_bottom_at": "zone-boundary point k = (0, 0.5, 0.5)", "distance_to_the_next_conduction_band_of_its_spin_eV": 0.0, "hole_mass_mₑ": 0.61, "hole_masses_by_direction_mₑ": {"along b": 0.34, "along c": 0.51, "along a": "over 50"}, "hole_density_of_states_mass_mₑ": 2.3, "effective_density_of_valence_states_at_300_K_per_cm3": 8.6e+19, "valence_top_at": "zone-boundary point k = (0.5, 0.5, 0)", "distance_to_the_next_valence_band_of_its_spin_eV": 0.0}, "ground_state": {"method": "r²SCAN", "program": "dft", "energy_above_hull_meV_per_atom": 0, "magnetic_order": "antiferromagnetic", "kind_of_order_is_decided_in_this_method": false}, "notes_on_the_results": {"notes": ["Holes, whose edge lies at the zone-boundary point k = (0.5, 0.5, 0): 0.34 mₑ along b, 0.51 along c and over 650 along a, with a harmonic mean of 0.61. Their density-of-states mass, with all bands and valleys, is 2.27 mₑ. Two bands of one spin meet at the edge.", "The gap of these bands, 0.46 eV, is well under HSE06's, 2.75, but HSE06 can overstate the gaps of such compounds, so either may be the nearer.", "The remaining notes are on the crystal's structure and ground state.", "The magnetic order is undecided, since the lowest states are too close to rank with confidence.", "Without a U, the gap in r²SCAN of a compound with moments on an open d shell can be several times too narrow."]}, "run_times": {"this_property": ["r²SCAN single point with band energies, 6 runs (26 atoms, 147 k-points, spin-polarised): from 2.1 min (bands at 1 k-point) to 5.0 min (bands at 320 k-points) on 16 vCPUs (AMD EPYC), summing to 21 min.", "BoltzTraP2, band interpolation and Boltzmann transport (26 atoms, 8 bands, 605 irreducible k-points): 6 s on 4 vCPUs (Intel Xeon).", "Together these used 5.7 vCPU-hours."]}}